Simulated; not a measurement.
{"formula": "Zr4AuGaC2", "space_group": "P-6m2", "property": "Bader charges", "method": {"name": "r²SCAN, with Bader's analysis of the density", "program": "our DFT code", "known_error": "In our tests on over 100 crystals, our DFT code's and VASP's mean charges of an element differed by 0.01 e in the median, and by about 0.3 e at most, in perchlorates, where our DFT code's match a calculation with all the electrons."}, "notes": ["Sites are numbered by element in the order of the structure's list, and are given only where an element's atoms differ by 0.05 e or more.", "A Bader charge is not an oxidation state: in a salt it's usually smaller, and in an alloy it also counts how the atoms share the space.", "Our own script averages the atoms' charges, and gives any maximum of the density on a bond between two like atoms of a non-metal or metalloid to those atoms.", "Electrons between the atoms, as in an electride, count as an atom's unless the density has a maximum there.", "The values leave out spin–orbit coupling."], "values": {"mean_charges_e": {"Zr": 1.69, "Au": -1.31, "Ga": -1.11, "C": -2.18}, "charges_of_unlike_sites_e": {"Zr1": 1.66, "Zr2": 1.73}, "mean_basin_volumes_Å3": {"Zr": 13.7, "Au": 26.4, "Ga": 25.2, "C": 14.7}}, "structure": {"cell": {"a": 3.333, "c": 14.132}, "sites": [["Zr", "2g", 0, 0, 0.3399], ["Zr", "2h", "1/3", "2/3", 0.1587], ["Au", "1a", 0, 0, 0], ["Ga", "1d", "1/3", "2/3", 0.5], ["C", "2i", "2/3", "1/3", 0.2507]], "relaxed_in": "r²SCAN", "starting_structure": "a calculated one from the Open Quantum Materials Database"}, "ground_state": {"method": "r²SCAN", "program": "our DFT code", "energy_above_hull_meV_per_atom": 59, "magnetic_order": "none"}, "run_times": {"this_property": ["Our DFT code, r²SCAN single point with Bader charges (8 atoms, 900 k-points): 22 s on 4 vCPUs (AMD EPYC)."]}}